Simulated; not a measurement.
{"formula": "LuTc4Ge2", "space_group": "Cmmm", "property": "optical response and colour of a metal", "method": {"name": "r²SCAN", "program": "dft", "known_error": "In our tests on 21 metals, its reflectance near 633 nm missed the measured one by 4 percentage points in the median, but by 19 to 28 in copper, TiN and AuAl₂, and in an earlier test by 38 in VN."}, "notes": ["The spectrum is that of independent particles, without local fields or spin–orbit coupling. The free electrons' damping isn't calculated, but taken as 0.1 eV. The transitions between bands are smeared by 0.1 eV, and their lifetimes, which would smooth peaks and dips, are left out.", "A reflectance is a flat surface's at normal incidence, and the colour is that of its mirror reflection in daylight. They and ε are means over polarisations. The film is free-standing and has that mean ε, and the sunlight is AM1.5G. The sphere is far smaller than the wavelength, and a value for a range is a mean over photon energy. The dip is the lowest clear local minimum from 390 to 750 nm, and its place is only rough.", "The lowest plasmon is taken as the first energy at which ε₁ rises through zero with an ε₂ under 2, or under 5 if that zero is sharp. The strongest peak of energy loss can lie far higher. Over 8 eV ε₁ often grazes zero, so the plasmon can be many eV wide, and another zero could have counted. Its energy hasn't been tested against measurement."], "structure": {"cell": {"a": 4.1, "b": 14.083, "c": 4.065}, "sites": [["Lu", "2a", 0, 0, 0], ["Tc", "4i", 0, 0.3019, 0], ["Tc", "4j", 0, 0.1935, 0.5], ["Ge", "4j", 0, 0.4135, 0.5]], "relaxed_in": "r²SCAN", "starting_structure": "a guess, made by putting other elements into another crystal's structure, and relaxing or resizing it with learned potentials"}, "values": {"unscreened_plasma_energy_of_free_electrons_eV": 3.82, "least_unscreened_plasma_energy_over_polarisations_eV": 2.22, "polarisation_of_plasmon_and_onset": "along a", "lowest_plasmon_eV": 15.38, "interband_onset_eV": null, "reflectance_percent": {"450 nm": 55, "550 nm": 51, "633 nm": 49, "650 nm": 49}, "permittivity_at_633_nm": {"ε1": 17, "ε2": 18}, "dip_in_reflectance": {"wavelength_nm": 690, "reflectance_percent": 47}, "interband_ε2": {"0.5 eV": 54, "0.75 eV": 38, "1 eV": 15, "1.25 eV": 16, "1.5 eV": 23, "2 eV": 19, "3 eV": 33, "5 eV": 12}, "colour_CIELAB": {"L*": 77, "a*": 1, "b*": -4, "C*": 4}, "sunlight_absorbed_by_an_opaque_piece_percent": 46, "daylight_through_a_10_nm_film_percent": 19, "width_of_hyperbolic_range_eV": 0.0, "absorption_of_a_small_sphere_in_water_um2_per_um3": {"400 to 700 nm": 6.9, "700 to 1350 nm": 4.7}, "mean_interband_ε2_from_800_to_2500_nm": 26}, "ground_state": {"method": "r²SCAN", "program": "dft", "energy_above_hull_meV_per_atom": 0, "magnetic_order": "none"}, "notes_on_the_results": {"notes": ["The free electrons' plasma energy is 3.82 eV (4.4 along a, 2.2 along b and 4.4 along c). The plasmon is given for light polarised along a, where the crystal conducts best. That polarisation's ε₁ first rises through zero at 1.09 eV, but with an ε₂ of 18 that is too damped to count as a plasmon. The lowest zero that is sharp, or has little loss, is the plasmon at 15.38 eV.", "Up to 8 eV, the mean ε₂ of the transitions between bands has local peaks of 23 at 1.5 eV and 33 at 3.1 eV. For light polarised along a, the ε₂ of the transitions between bands is already over 1 at 0.3 eV, the lowest energy that is looked at, so no onset is given. A clear window, in which it stays under 1 just above the plasmon, is looked for only where the plasmon lies under 5 eV.", "At 633 nm, depending on the polarisation, it reflects 50% along a, 47% along b and 51% along c, a contrast of 4 points.", "Between 0.5 and 5 eV, a small sphere of it in water absorbs with its most prominent peak at 1.10 eV, where its cross-section for each volume is 6.5 μm² per μm³ and ε is −3.3 + 11i for the polarisation that absorbs most. By 5 eV that cross-section has risen further, to 43. The sphere's plasmon needs ε₁ near −3.5 and a small ε₂.", "From 0.53 eV to 1.13 eV, ε₁ is negative for one polarisation and positive for another, and that is the widest of several such stretches. But to count as hyperbolic it has to be larger in size than ε₂ in both, and no such range is 0.05 eV wide. Within that stretch it comes nearest at 1.02 eV, where ε is −7.0 + 20i along a, 15 + 16i along b and −12 + 12i along c."]}, "run_times": {"this_property": ["r²SCAN single point with independent-particle optics (7 atoms, 512 k-points, 256-point k-mesh for the optics, 119 bands, k·p interpolation between the k-points): 2.8 min on 4 vCPUs (Intel Xeon)."]}}